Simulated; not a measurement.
{"formula": "Cs2ThMo3O12", "space_group": "Pnnm", "property": "Bader charges", "method": {"name": "r²SCAN, with Bader's analysis of the density", "program": "our DFT code", "known_error": "In our tests on over 100 crystals, our DFT code's and VASP's mean charges of an element differed by 0.01 e in the median, and by about 0.3 e at most, in perchlorates, where our DFT code's match a calculation with all the electrons."}, "notes": ["Sites are numbered by element in the order of the structure's list, and are given only where an element's atoms differ by 0.05 e or more.", "A Bader charge is not an oxidation state: in a salt it's usually smaller, and in an alloy it also counts how the atoms share the space.", "Our own script averages the atoms' charges, and gives any maximum of the density on a bond between two like atoms of a non-metal or metalloid to those atoms.", "The values leave out spin–orbit coupling.", "The remaining notes are on the crystal's structure and ground state.", "In a wide-gap oxide of Ti, V, Nb, Ta, Mo or W, the gap in r²SCAN is typically 0 to 15% below the measured edge of absorption, by our tests."], "structure": {"cell": {"a": 5.259, "b": 9.823, "c": 27.043}, "sites": [["Cs", "4e", 0, 0, 0.2462], ["Cs", "4f", 0, 0.5, 0.4219], ["Th", "4e", 0, 0, 0.42], ["Mo", "4g", 0.0062, 0.3027, 0], ["Mo", "8h", 0.0051, 0.7006, 0.1479], ["O", "4g", 0.1191, 0.8583, 0], ["O", "4g", 0.254, 0.5724, 0], ["O", "8h", 0.1347, 0.1412, 0.1435], ["O", "8h", 0.1366, 0.6981, 0.2062], ["O", "8h", 0.2134, 0.3185, 0.0517], ["O", "8h", 0.2411, 0.4304, 0.145], ["O", "8h", 0.2431, 0.1885, 0.399]], "relaxed_in": "r²SCAN", "starting_structure": "a measured one from the Crystallography Open Database"}, "values": {"mean_charges_e": {"Cs": 0.92, "Th": 2.89, "Mo": 2.72, "O": -1.07}, "charges_of_unlike_sites_e": {"O1": -0.93, "O2": -1.2, "O3": -0.97, "O4": -0.96, "O5": -1.1, "O6": -1.16, "O7": -1.17}, "mean_basin_volumes_Å3": {"Cs": 37.5, "Th": 17.2, "Mo": 10.6, "O": 17.4}}, "ground_state": {"method": "r²SCAN", "program": "our DFT code", "energy_above_hull_meV_per_atom": 0, "magnetic_order": "none"}, "notes_on_the_results": {"notes": ["The basins leave out 5% of the cell, where the density is under 0.001 electrons per bohr³."]}, "run_times": {"this_property": ["Our DFT code, r²SCAN single point with Bader charges (72 atoms, 30 k-points): 71 s on 16 vCPUs (Intel Xeon)."]}}